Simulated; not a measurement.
{"formula": "Zr4MnZn3", "space_group": "P4/mmm", "property": "magnetic moments under pressure", "method": {"name": "r²SCAN, from cells of slightly less and more volume with the shape and atoms relaxed, at 0 K", "program": "dft", "known_error": "In our tests of r²SCAN on three strongly magnetic metals, the net moment's fall with pressure was within 12% of the measured one in two of them, but three times too small in YFe₂, and in 29 crystals whose d ln m/d ln V was 1 or more, another meta-GGA found no magnetic order in half, and typically differed by a factor of two in the rest."}, "notes": ["The remaining notes are on the crystal's structure and ground state.", "r²SCAN can give a metal moments that are too large, or that the real one lacks, and can choose the wrong order."], "caution": "The crystal's structure or ground state is in some doubt; see the notes after the results.", "values": {"log_moment_slope_with_log_volume": 1.55, "hydrostatic_bulk_modulus_GPa": 99.8}, "structure": {"cell": {"a": 3.313, "c": 13.476}, "sites": [["Zr", "2g", 0, 0, 0.1258], ["Zr", "2g", 0, 0, 0.3759], ["Mn", "1c", 0.5, 0.5, 0], ["Zn", "1d", 0.5, 0.5, 0.5], ["Zn", "2h", 0.5, 0.5, 0.2524]], "relaxed_in": "r²SCAN", "starting_structure": "a calculated one from the Alexandria database"}, "ground_state": {"method": "r²SCAN", "program": "dft", "energy_above_hull_meV_per_atom": 39, "magnetic_order": "ferromagnetic", "kind_of_order_is_decided_in_this_method": false}, "notes_on_the_results": {"notes": ["With 2% less and more volume (steps of 0.02 in ln V), and the shape and atoms relaxed, in the same magnetic order, the pressure changes by +2.06 and −1.93 GPa, which is a bulk modulus of 99.8 GPa. Each 1% of volume changes a by 0.28% and c by 0.45%.", "The integral of the spin density's size, which is 0.65 μB per atom, changes by −3.29% when squeezed and by +2.90% when stretched, so d ln m/d ln V is 1.55. The net moment changes by −0.068 and +0.068 μB per formula unit.", "The remaining notes are on the crystal's structure and ground state.", "The magnetic order is undecided, since the lowest states are too close to rank with confidence."]}, "run_times": {"this_property": ["r²SCAN relaxation in a fixed cell, 5 runs (8 atoms, 576 k-points, spin-polarised): from 15 s (1 step) to 27 s (3 steps) on 16 vCPUs (AMD EPYC), summing to 1.8 min."]}}